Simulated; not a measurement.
{"subject": "A step of wet etching: the Si–N bond of Si(NH₂)(OH)₂–N(SiH₃)₂, attacked in water by water, with 3 further water molecules", "context": "The cluster is a free molecule that stands for one site of silicon nitride, with no lattice to hold it. The etchant is met in rinses and every aqueous bath. Clusters and etchants are crossed systematically, so this needn't be a workable etch, and one step's rate isn't a film's etch rate.", "cluster_smiles": "N[Si:1](O)(O)[N:2]([SiH3])[SiH3]", "etchant_smiles": "[OH2:3]", "numbered_atoms": "1 is the centre, 2 leaves it, and 3 or an atom like it attacks. Protons on N, O, S and halogens are free to move, so the names are of the starting forms.", "total_charge": 0, "method": {"search": "A learned potential (OrbMol-v2), with a correction for the solvent that we fitted to DFT, searched at random for the complexes, intermediates and saddles, with protons passing directly or by way of the other molecules. It kept only paths on which the named etchant breaks the named bond, though a water may bind the centre too, and which leave the cluster's other bonds whole. So an attack by another of the molecules, on another bond or on a capping group may be faster. Most of that search ran on a quicker network that we taught to copy the potential, which then refined the lowest. All structures are closed shells, so no path by way of radicals, or of the solid's own electrons and holes, was searched.", "structures_and_vibrations": "B3LYP-D4 in PySCF, in a C-PCM continuum of water with SMD's radii (but at least 2 Å for metals), then converged the lowest candidates, followed each saddle downhill to both its ends by relaxations in short steps, and gave the vibrations, by differences of its forces. Its basis is def2-SVP on H to F, and def2-TZVP on heavier atoms without the main groups' f functions, with diffuse functions on N, chalcogens and halogens. Every structure, vibration and energy here is from DFT or beyond. ", "energies": "Final energies are single points by PySCF, in the def2-TZVPD basis with density fitting, in SMD's continuum of water at 25 °C, with SMD18's radii for Br and I and at least 2 Å for each metal. Elements past Kr have def2's scalar-relativistic core potentials, and there is no other relativity, no spin–orbit coupling and no counterpoise correction. The second continuum is C-PCM, with 1.2 times the van der Waals radii (1.32 Å for H, and at least 2.4 Å for metals) and no surface tensions. The values in a vacuum are on the same structures. There most ions with two or more negative charges don't bind their last electrons, which only the basis holds in. CCSD(T) is a composite estimate of its basis limit in a vacuum, with ωB97M-V's solvation energy added: Hartree–Fock in quadruple zeta, MP2's correlation extrapolated from triple and quadruple zeta (both by PySCF), and Psi4's DLPNO-CCSD(T) less its local MP2 in triple zeta, with its normal cut-offs, but for a tight one on pairs and looser ones on triples. The bases are jun-cc-pV(n+d)Z for H, B to F and Al to Cl, cc-pwCVnZ for the d block, and aug-cc-pwCVnZ less its highest diffuse shell for the heavier p block, with core potentials from Cu on. The d block's outer cores and the heavier p block's d shells are correlated, and other cores are frozen. On 14 small reactions of ours, the local approximation was 0.014 eV (0.6% of their mean size) from canonical CCSD(T) on average, and at most 0.04 eV (3%), and bound every complex a little too weakly.", "charges_and_bond_orders": "Charges, Wiberg's bond orders (both in intrinsic atomic orbitals) and frontier levels are ωB97M-V's in SMD. Atoms are numbered by their lines in that point's own structure, and angles are in degrees.", "free_energies": "A free energy adds to each method's energy the zero-point and thermal terms of a rigid rotor and harmonic oscillator, with Grimme's free-rotor entropy for soft modes, at 1 mol/L. Each state is the lowest arrangement that was found for it, with no symmetry number or entropy of conformers, so values are for one bond. Changes of conformer and of hydrogen bonds, the moves of protons away from an intermediate's centre or within the reactants' and products' complexes, and a metal's uptake of water are all taken to be fast.", "barriers_and_rates": "The barrier is the largest rise in free energy along the path, from the separate reactants, their complex, or any intermediate that is reached before that rise's top. B3LYP-D4, with estimated thermal terms, judges which minima off the path are so reached. But where such a minimum seemed deep enough to raise the barrier, and its way in lay within about 30 kJ/mol of that top, ωB97M-V at 25 °C settles it for all methods. Every method's barrier is along the path that is lowest by ωB97M-V, which needn't be its own lowest. Rates are Eyring's, with no tunnelling or recrossing. The continuum is that of pure water at 25 °C at every temperature, which is a rough stand-in for a hot or concentrated bath, and its own entropy is counted in the energy. Bringing molecules together costs a gas's entropy here, so a barrier from the separate reactants probably grows too fast with temperature, by roughly 15 kJ/mol in 100 K, and these rates give no reliable activation energy."}, "known_errors": "These calculations missed their check against measurements, in every method. On 31 measured rates of molecules in water, ωB97M-V's barriers are 13 kJ/mol (17%) off on average, which is over a hundredfold in rate. It orders 49 of 53 clearly different pairs of molecules' rates rightly, but its differences are about as far off as the measured ones are large. Against 19 etch rates of Si, Ge and their compounds, each taken as one site's barrier, it's 27 kJ/mol (30%) off, and orders only 16 of 21 clear pairs rightly, so it doesn't predict selectivities. Its 22 activation energies are 30 kJ/mol (51%) too low on average. No molecule tested an oxidation, fluoride's attack on Si, or any bond of Si or Ge but Si–O, and nothing tested HfO₂, ZrO₂, a low-k film or any III–V compound but AlN. For Si–N bonds, ωB97M-V's barriers are 38 kJ/mol (40%) too low on average against six etch rates of silicon nitride, and they wrongly make it faster than silica in dilute HF. In our own tests, three new searches in place of the one, with an earlier and less thorough way of following them up, moved 102 barriers by 4 kJ/mol (6%) on average, 13 of them by over 10, and by at most 26. Converging and vibrating the structures again in a triple-zeta basis on every atom moved 21 smaller cases' barriers by 1.2 kJ/mol (1.4%) on average, and by at most 4. The forces leave out the grid's response. Adding it, on a finer grid, moved 34 structures' free energies by 0.3 kJ/mol on average (0.4% of a typical barrier), and by at most 3.", "separate_reactants": {"about": "The zero of every level is the cluster alone at 1 mol/L, and the etchant together with its waters at 13.8 mol/L, which is pure water's 55.3 shared among such clusters, each in the continuum.", "cluster": {"centre": "Si2", "centre's_charge": 1.84, "centre's_neighbours": [{"atoms": "Si2–N5", "group": "N(Si)(Si), which leaves", "length_ang": 1.724, "bond_order": 0.73, "charge": -1.34, "hydrogen_bonds_accepted": 0}, {"atoms": "Si2–N1", "group": "NH₂", "length_ang": 1.697, "bond_order": 0.83, "charge": -1.05, "hydrogen_bonds_accepted": 0, "angle_from_the_leaving_atom": 110}, {"atoms": "Si2–O3", "group": "OH", "length_ang": 1.65, "bond_order": 0.74, "charge": -0.91, "hydrogen_bonds_accepted": 0, "angle_from_the_leaving_atom": 115}, {"atoms": "Si2–O4", "group": "OH", "length_ang": 1.653, "bond_order": 0.73, "charge": -0.9, "hydrogen_bonds_accepted": 0, "angle_from_the_leaving_atom": 102}], "highest_filled_eV": -9.826, "lowest_empty_eV": 0.737}, "etchant_with_its_waters": {"molecules": "4 H₂O", "highest_filled_eV": -11.552}}, "mechanism": "associative: the centre takes a new group, and the bond breaks afterwards", "lowest_path_found": [{"point": "the reactants' complex", "molecules": "Si₃H₁₀N₂O₂ + 4 H₂O", "free_energy_at_25_C_kJ_per_mol": {"ωB97M-V": 19.6, "PBE0-D3(BJ)": 8.2, "r²SCAN-D4": 6.4, "LC-ωPBE-D3(BJ)": 15.1, "ωB97M-V in C-PCM": 25.1}, "energy_without_thermal_terms_by_ωB97M-V_kJ_per_mol": -38.6, "centre": "Si2", "centre's_charge": 1.82, "centre's_neighbours": [{"atoms": "Si2–N5", "group": "N(Si)(Si), which leaves", "length_ang": 1.728, "bond_order": 0.71, "charge": -1.35, "hydrogen_bonds_accepted": 0}, {"atoms": "Si2–N1", "group": "NH₃", "length_ang": 1.845, "bond_order": 0.53, "charge": -0.79, "hydrogen_bonds_accepted": 0, "angle_from_the_leaving_atom": 105}, {"atoms": "Si2–O3", "group": "O", "length_ang": 1.573, "bond_order": 1.02, "charge": -1.06, "hydrogen_bonds_accepted": 2, "angle_from_the_leaving_atom": 113}, {"atoms": "Si2–O4", "group": "OH", "length_ang": 1.636, "bond_order": 0.77, "charge": -0.93, "hydrogen_bonds_accepted": 0, "angle_from_the_leaving_atom": 110}]}, {"point": "saddle 1", "what": "Between the two ends of its descents, Si2–O11 forms, H14 moves from O10 to O3 and H28 moves from O11 to O10.", "unstable_mode_per_cm": "1075i", "that_mode_mostly_changes": ["O10–H14", "O3–H14", "O10–H28", "O11–H28"], "free_energy_at_25_C_kJ_per_mol": {"ωB97M-V": 64.9, "PBE0-D3(BJ)": 54.1, "r²SCAN-D4": 44.7, "LC-ωPBE-D3(BJ)": 54.1, "ωB97M-V in C-PCM": 76.0}, "energy_without_thermal_terms_by_ωB97M-V_kJ_per_mol": 17.6, "centre": "Si2", "centre's_charge": 1.8, "centre's_neighbours": [{"atoms": "Si2–N5", "group": "N(Si)(Si), which leaves", "length_ang": 1.75, "bond_order": 0.68, "charge": -1.34, "hydrogen_bonds_accepted": 0}, {"atoms": "Si2–N1", "group": "NH₃", "length_ang": 1.961, "bond_order": 0.44, "charge": -0.75, "hydrogen_bonds_accepted": 0, "angle_from_the_leaving_atom": 94}, {"atoms": "Si2–O3", "group": "OH", "length_ang": 1.631, "bond_order": 0.81, "charge": -0.94, "hydrogen_bonds_accepted": 2, "angle_from_the_leaving_atom": 118}, {"atoms": "Si2–O4", "group": "OH", "length_ang": 1.662, "bond_order": 0.74, "charge": -0.9, "hydrogen_bonds_accepted": 0, "angle_from_the_leaving_atom": 115}, {"atoms": "Si2–O11", "group": "OH₂", "length_ang": 1.947, "bond_order": 0.4, "charge": -0.75, "hydrogen_bonds_accepted": 0, "angle_from_the_leaving_atom": 93}], "other_changing_bonds": [{"atoms": "O3–H14", "length_ang": 1.178, "bond_order": 0.45}, {"atoms": "O10–H14", "length_ang": 1.25, "bond_order": 0.39}, {"atoms": "O10–H28", "length_ang": 1.341, "bond_order": 0.32}, {"atoms": "O11–H28", "length_ang": 1.113, "bond_order": 0.52}]}, {"point": "intermediate 1", "what": "an adduct", "molecules": "Si₃H₁₂N₂O₃ + 3 H₂O", "free_energy_at_25_C_kJ_per_mol": {"ωB97M-V": 5.3, "PBE0-D3(BJ)": 4.3, "r²SCAN-D4": -0.5, "LC-ωPBE-D3(BJ)": 2.8, "ωB97M-V in C-PCM": 9.5}, "energy_without_thermal_terms_by_ωB97M-V_kJ_per_mol": -58.9, "centre": "Si2", "centre's_charge": 1.81, "centre's_neighbours": [{"atoms": "Si2–N5", "group": "N(Si)(Si), which leaves", "length_ang": 1.766, "bond_order": 0.64, "charge": -1.34, "hydrogen_bonds_accepted": 0}, {"atoms": "Si2–N1", "group": "NH₃", "length_ang": 2.035, "bond_order": 0.38, "charge": -0.76, "hydrogen_bonds_accepted": 0, "angle_from_the_leaving_atom": 90}, {"atoms": "Si2–O3", "group": "OH", "length_ang": 1.682, "bond_order": 0.71, "charge": -0.91, "hydrogen_bonds_accepted": 0, "angle_from_the_leaving_atom": 116}, {"atoms": "Si2–O4", "group": "OH", "length_ang": 1.751, "bond_order": 0.59, "charge": -0.89, "hydrogen_bonds_accepted": 1, "angle_from_the_leaving_atom": 94}, {"atoms": "Si2–O8", "group": "OH", "length_ang": 1.662, "bond_order": 0.74, "charge": -0.93, "hydrogen_bonds_accepted": 0, "angle_from_the_leaving_atom": 116}]}, {"point": "saddle 2", "what": "Between the two ends of its descents, H27 moves from O10 to N5.", "unstable_mode_per_cm": "581i", "that_mode_mostly_changes": ["O10–H27", "N5–H27"], "free_energy_at_25_C_kJ_per_mol": {"ωB97M-V": 58.9, "PBE0-D3(BJ)": 48.8, "r²SCAN-D4": 38.5, "LC-ωPBE-D3(BJ)": 52.5, "ωB97M-V in C-PCM": 57.7}, "energy_without_thermal_terms_by_ωB97M-V_kJ_per_mol": -0.1, "note": "By ωB97M-V, with the thermal terms, it lies under a neighbouring minimum, and so is no barrier from that side.", "centre": "Si2", "centre's_charge": 1.83, "centre's_neighbours": [{"atoms": "Si2–N5", "group": "NH(Si)(Si), which leaves", "length_ang": 1.961, "bond_order": 0.46, "charge": -1.18, "hydrogen_bonds_accepted": 0}, {"atoms": "Si2–N1", "group": "NH₃", "length_ang": 2.0, "bond_order": 0.42, "charge": -0.76, "hydrogen_bonds_accepted": 0, "angle_from_the_leaving_atom": 176}, {"atoms": "Si2–O3", "group": "OH", "length_ang": 1.653, "bond_order": 0.7, "charge": -0.94, "hydrogen_bonds_accepted": 0, "angle_from_the_leaving_atom": 93}, {"atoms": "Si2–O4", "group": "OH", "length_ang": 1.664, "bond_order": 0.72, "charge": -0.89, "hydrogen_bonds_accepted": 0, "angle_from_the_leaving_atom": 88}, {"atoms": "Si2–O8", "group": "OH", "length_ang": 1.654, "bond_order": 0.76, "charge": -0.94, "hydrogen_bonds_accepted": 0, "angle_from_the_leaving_atom": 93}], "other_changing_bonds": [{"atoms": "N5–H27", "length_ang": 1.188, "bond_order": 0.53}, {"atoms": "O10–H27", "length_ang": 1.354, "bond_order": 0.31}]}, {"point": "intermediate 2", "what": "an adduct", "molecules": "Si₃H₁₃N₂O₃⁺ + OH⁻ + 2 H₂O", "free_energy_at_25_C_kJ_per_mol": {"ωB97M-V": 61.8, "PBE0-D3(BJ)": 53.7, "r²SCAN-D4": 44.4, "LC-ωPBE-D3(BJ)": 56.3, "ωB97M-V in C-PCM": 62.1}, "energy_without_thermal_terms_by_ωB97M-V_kJ_per_mol": -2.0, "centre": "Si2", "centre's_charge": 1.83, "centre's_neighbours": [{"atoms": "Si2–N5", "group": "NH(Si)(Si), which leaves", "length_ang": 2.025, "bond_order": 0.4, "charge": -1.13, "hydrogen_bonds_accepted": 0}, {"atoms": "Si2–N1", "group": "NH₃", "length_ang": 1.976, "bond_order": 0.43, "charge": -0.76, "hydrogen_bonds_accepted": 0, "angle_from_the_leaving_atom": 176}, {"atoms": "Si2–O3", "group": "OH", "length_ang": 1.648, "bond_order": 0.71, "charge": -0.94, "hydrogen_bonds_accepted": 0, "angle_from_the_leaving_atom": 92}, {"atoms": "Si2–O4", "group": "OH", "length_ang": 1.661, "bond_order": 0.72, "charge": -0.89, "hydrogen_bonds_accepted": 0, "angle_from_the_leaving_atom": 86}, {"atoms": "Si2–O8", "group": "OH", "length_ang": 1.64, "bond_order": 0.79, "charge": -0.96, "hydrogen_bonds_accepted": 0, "angle_from_the_leaving_atom": 91}]}, {"point": "saddle 3", "what": "Between the two ends of its descents, Si2–N5 breaks and H23 moves from O8 to O10.", "unstable_mode_per_cm": "672i", "that_mode_mostly_changes": ["O10–H23", "O8–H23"], "free_energy_at_25_C_kJ_per_mol": {"ωB97M-V": 55.6, "PBE0-D3(BJ)": 48.2, "r²SCAN-D4": 37.3, "LC-ωPBE-D3(BJ)": 51.4, "ωB97M-V in C-PCM": 56.1}, "energy_without_thermal_terms_by_ωB97M-V_kJ_per_mol": 3.2, "note": "By ωB97M-V, with the thermal terms, it lies under a neighbouring minimum, and so is no barrier from that side.", "centre": "Si2", "centre's_charge": 1.83, "centre's_neighbours": [{"atoms": "Si2–N5", "group": "NH(Si)(Si), which leaves", "length_ang": 2.115, "bond_order": 0.34, "charge": -1.12, "hydrogen_bonds_accepted": 0}, {"atoms": "Si2–N1", "group": "NH₃", "length_ang": 1.97, "bond_order": 0.43, "charge": -0.76, "hydrogen_bonds_accepted": 0, "angle_from_the_leaving_atom": 176}, {"atoms": "Si2–O3", "group": "OH", "length_ang": 1.65, "bond_order": 0.7, "charge": -0.94, "hydrogen_bonds_accepted": 0, "angle_from_the_leaving_atom": 90}, {"atoms": "Si2–O4", "group": "OH", "length_ang": 1.663, "bond_order": 0.71, "charge": -0.9, "hydrogen_bonds_accepted": 0, "angle_from_the_leaving_atom": 84}, {"atoms": "Si2–O8", "group": "OH", "length_ang": 1.611, "bond_order": 0.88, "charge": -1.02, "hydrogen_bonds_accepted": 0, "angle_from_the_leaving_atom": 91}], "other_changing_bonds": [{"atoms": "O8–H23", "length_ang": 1.16, "bond_order": 0.47}, {"atoms": "O10–H23", "length_ang": 1.263, "bond_order": 0.39}], "other_imaginary_modes_counted_as_real_per_cm": ["9i"]}, {"point": "the products' complex", "molecules": "SiH₇NO₄ + Si₂H₇N + 2 H₂O", "free_energy_at_25_C_kJ_per_mol": {"ωB97M-V": -32.5, "PBE0-D3(BJ)": -30.6, "r²SCAN-D4": -41.0, "LC-ωPBE-D3(BJ)": -31.0, "ωB97M-V in C-PCM": -25.3}, "energy_without_thermal_terms_by_ωB97M-V_kJ_per_mol": -96.3, "centre": "Si2", "centre's_charge": 1.86, "centre's_neighbours": [{"atoms": "Si2–N5", "group": "NH(Si)(Si), which leaves", "length_ang": 3.959, "bond_order": 0, "charge": -1.19, "hydrogen_bonds_accepted": 0}, {"atoms": "Si2–N1", "group": "NH₃", "length_ang": 1.985, "bond_order": 0.41, "charge": -0.76, "hydrogen_bonds_accepted": 0}, {"atoms": "Si2–O3", "group": "OH", "length_ang": 1.68, "bond_order": 0.7, "charge": -0.93, "hydrogen_bonds_accepted": 0}, {"atoms": "Si2–O4", "group": "OH", "length_ang": 1.677, "bond_order": 0.69, "charge": -0.93, "hydrogen_bonds_accepted": 0}, {"atoms": "Si2–O8", "group": "OH", "length_ang": 1.751, "bond_order": 0.59, "charge": -0.9, "hydrogen_bonds_accepted": 1}, {"atoms": "Si2–O10", "group": "OH", "length_ang": 1.67, "bond_order": 0.7, "charge": -0.92, "hydrogen_bonds_accepted": 1}]}], "barrier": {"at_25_C_kJ_per_mol": {"ωB97M-V": 64.9, "PBE0-D3(BJ)": 54.1, "r²SCAN-D4": 44.9, "LC-ωPBE-D3(BJ)": 56.3, "ωB97M-V in C-PCM": 76.0}, "range_over_the_methods_kJ_per_mol": 31.1, "that_range_as_percent_of_ωB97M-V's_barrier": 48, "by_ωB97M-V_it_runs": "from the separate reactants to saddle 1", "its_parts_by_ωB97M-V_kJ_per_mol": {"energy_in_a_vacuum": 46.7, "the_continuum": -29.1, "zero_point_energy": 0.3, "thermal_enthalpy": -2.3, "minus_T_times_entropy": 49.2}, "the_same_rise_by_the_structures'_B3LYP-D4_kJ_per_mol": 65.0}, "rates": [{"celsius": 25, "barrier_by_ωB97M-V_kJ_per_mol": 64.9, "log10_of_the_rate_per_second_in_pure_water": {"ωB97M-V": 1.4, "PBE0-D3(BJ)": 3.3, "r²SCAN-D4": 4.9, "LC-ωPBE-D3(BJ)": 2.9, "ωB97M-V in C-PCM": -0.5}}, {"celsius": 80, "barrier_by_ωB97M-V_kJ_per_mol": 74.8, "log10_of_the_rate_per_second_in_pure_water": {"ωB97M-V": 1.8, "PBE0-D3(BJ)": 3.4, "r²SCAN-D4": 4.7, "LC-ωPBE-D3(BJ)": 3.0, "ωB97M-V in C-PCM": 0.2}}, {"celsius": 160, "barrier_by_ωB97M-V_kJ_per_mol": 89.6, "log10_of_the_rate_per_second_in_pure_water": {"ωB97M-V": 2.2, "PBE0-D3(BJ)": 3.3, "r²SCAN-D4": 4.5, "LC-ωPBE-D3(BJ)": 3.0, "ωB97M-V in C-PCM": 0.8}}], "net_reaction": {"about": "That bond's reaction with the neutral reagent, between separate molecules in the continuum with no explicit water, each at 1 mol/L but for water, which is pure. Against eight measured equilibria, ωB97M-V's net reactions are 28 kJ/mol (109%) too favourable for the four in which HF replaces a borate's OH, and 6 (47%) off on average for the rest.", "smiles": "N[Si](O)(O)N([SiH3])[SiH3] + O >> N[Si](O)(O)O + [SiH3]N[SiH3]", "free_energy_at_25_C_kJ_per_mol": {"ωB97M-V": -40.0, "PBE0-D3(BJ)": -37.6, "r²SCAN-D4": -43.7, "LC-ωPBE-D3(BJ)": -34.6, "CCSD(T)": -39.9, "ωB97M-V in C-PCM": -42.3}, "energy_without_thermal_terms_by_ωB97M-V_kJ_per_mol": -19.4}, "other_saddles_or_held_points": {"about": "These are the structures' own B3LYP-D4 energies, with no thermal terms, above the reactants' complex. None is on the paths above.", "list": [{"between": ["the products' complex", "an adduct"], "is_a_saddle": true, "energy_kJ_per_mol": 40.7, "changing_bonds_ang": ["Si–N 2.29"]}, {"between": ["intermediate 2", "an adduct"], "is_a_saddle": true, "energy_kJ_per_mol": 60.5, "changing_bonds_ang": ["O–H 1.03", "O–H 1.17", "O–H 1.52", "O–H 1.26"]}, {"between": ["intermediate 1", "an adduct"], "is_a_saddle": true, "energy_kJ_per_mol": 64.0, "changing_bonds_ang": ["N–H 1.15", "O–H 1.04", "O–H 1.52", "O–H 1.44"]}, {"between": ["the reactants' complex", "an adduct"], "is_a_saddle": true, "energy_kJ_per_mol": 65.6, "changing_bonds_ang": ["Si–O 2.21"]}, {"between": ["the products' complex", "intermediate 1"], "is_a_saddle": true, "energy_kJ_per_mol": 67.0, "changing_bonds_ang": ["Si–N 2.03", "N–H 1.18", "O–H 1.38"]}, {"between": ["intermediate 1", "an adduct"], "is_a_saddle": true, "energy_kJ_per_mol": 73.5, "changing_bonds_ang": ["O–H 1.19", "O–H 1.24", "O–H 1.54", "O–H 1.03"]}]}, "starts_in_the_search": 10195, "series": ["Si–N(SiH₃)₂, with NH₂ or OH on the centre, in which what changes is the number of OH groups on the centre", "Si(NH₂)(OH)₂–N(SiH₃)₂ with each etchant"], "structures_ang": {"the separate cluster": ["N -1.350 0.827 1.599", "Si -0.063 -0.157 1.097", "O -0.504 -1.651 1.643", "O 1.455 0.200 1.646", "N 0.132 -0.035 -0.611", "Si -1.292 -0.124 -1.620", "Si 1.706 0.233 -1.321", "H -1.839 0.652 2.474", "H -1.383 1.812 1.344", "H 0.151 -2.362 1.593", "H 1.636 0.141 2.595", "H -2.321 -0.958 -0.956", "H -0.936 -0.737 -2.922", "H -1.872 1.218 -1.885", "H 1.525 0.271 -2.794", "H 2.655 -0.857 -0.986", "H 2.299 1.524 -0.896"], "the reactants' complex": ["N -0.171 2.161 0.863", "Si 0.451 0.707 -0.089", "O -0.510 0.463 -1.310", "O 1.980 1.206 -0.385", "N 0.451 -0.599 1.042", "Si -0.712 -1.881 0.802", "Si 1.691 -0.706 2.265", "O -3.116 0.814 -1.171", "O -2.891 1.629 1.420", "O 0.614 -0.989 -3.228", "O 3.102 -0.361 -2.271", "H 0.376 2.360 1.709", "H -1.166 2.008 1.162", "H 0.125 -0.468 -2.523", "H 2.489 0.659 -1.044", "H -2.104 -1.376 0.867", "H -0.523 -2.575 -0.495", "H -0.511 -2.872 1.889", "H 2.063 0.665 2.693", "H 2.914 -1.390 1.772", "H 1.175 -1.459 3.432", "H -2.130 0.640 -1.261", "H -0.158 3.021 0.300", "H -3.084 1.290 0.507", "H -2.969 0.854 1.996", "H -3.539 -0.051 -1.276", "H 0.360 -1.913 -3.081", "H 2.260 -0.691 -2.680", "H 3.533 -1.147 -1.903"], "saddle 1": ["N -0.663 0.940 1.632", "Si -0.007 -0.532 0.513", "O -1.131 -0.172 -0.613", "O -0.221 -1.505 1.843", "N 1.591 0.159 0.343", "Si 2.766 -0.120 1.595", "Si 1.938 1.091 -1.085", "O -3.758 -0.299 0.235", "O -1.951 2.358 -1.279", "O -0.897 -1.695 -2.464", "O 0.465 -2.120 -0.511", "H -0.623 1.836 1.137", "H -0.136 1.056 2.503", "H -1.135 -0.847 -1.577", "H -0.039 -2.444 1.691", "H 2.249 0.329 2.915", "H 3.103 -1.562 1.715", "H 3.999 0.636 1.279", "H 3.370 1.468 -1.079", "H 1.118 2.330 -1.138", "H 1.647 0.312 -2.315", "H -4.137 0.565 0.021", "H -1.643 0.801 1.898", "H -1.145 2.859 -1.469", "H -1.629 1.453 -1.050", "H -2.825 -0.243 -0.081", "H -1.648 -2.305 -2.509", "H -0.071 -2.094 -1.487", "H 1.413 -2.256 -0.664"], "intermediate 1": ["N 2.773 -1.098 -0.033", "Si 1.138 -0.134 0.701", "O 1.834 -0.551 2.174", "O -0.192 0.736 1.434", "N 0.099 -1.348 -0.051", "Si -0.445 -2.680 0.912", "Si -0.315 -1.157 -1.722", "O 1.650 1.104 -0.283", "O 0.124 3.375 -0.442", "O -2.403 2.609 -1.207", "O -2.755 0.716 0.724", "H 2.775 -1.144 -1.054", "H 3.642 -0.630 0.240", "H 1.305 -0.265 2.933", "H 0.029 1.580 1.854", "H 0.667 -3.609 1.253", "H -1.034 -2.218 2.194", "H -1.471 -3.445 0.163", "H -1.217 -2.261 -2.129", "H -0.995 0.135 -1.987", "H 0.894 -1.198 -2.589", "H 2.836 -2.060 0.310", "H 1.079 1.910 -0.308", "H 0.467 3.980 -1.117", "H -0.786 3.133 -0.752", "H -2.317 2.150 -2.056", "H -2.593 1.888 -0.552", "H -1.795 0.647 0.989", "H -2.998 -0.164 0.400"], "saddle 2": ["N 0.361 1.146 -2.887", "Si -0.131 0.833 -0.974", "O -0.933 -0.550 -1.393", "O -1.051 2.220 -0.979", "N -0.567 0.635 0.927", "Si -1.934 -0.460 1.220", "Si -0.624 2.160 1.840", "O 1.497 0.790 -0.688", "O 1.573 -2.984 0.997", "O 1.604 -0.460 1.627", "O 0.437 -2.841 -1.452", "H 0.908 2.000 -3.039", "H -0.452 1.195 -3.509", "H -0.411 -1.398 -1.445", "H -1.088 2.771 -1.773", "H -1.529 -1.867 1.032", "H -3.110 -0.106 0.398", "H -2.317 -0.278 2.648", "H -0.358 1.838 3.265", "H 0.432 3.074 1.359", "H -1.961 2.786 1.747", "H 0.939 0.371 -3.225", "H 1.755 0.401 0.194", "H 1.945 -0.146 2.477", "H 0.984 -3.444 1.612", "H 1.595 -2.021 1.314", "H 0.395 0.089 1.358", "H 0.874 -2.919 -0.560", "H 1.166 -2.835 -2.092"], "intermediate 2": ["N 0.357 1.206 -2.901", "Si -0.116 0.832 -1.019", "O -0.900 -0.555 -1.440", "O -1.080 2.184 -0.953", "N -0.578 0.584 0.936", "Si -1.984 -0.492 1.181", "Si -0.627 2.115 1.861", "O 1.489 0.805 -0.685", "O 1.493 -2.977 1.111", "O 1.831 -0.463 1.502", "O 0.434 -2.859 -1.364", "H 0.880 2.080 -3.027", "H -0.457 1.251 -3.522", "H -0.386 -1.411 -1.432", "H -1.137 2.771 -1.720", "H -1.593 -1.896 0.958", "H -3.109 -0.066 0.328", "H -2.395 -0.334 2.602", "H -0.344 1.780 3.278", "H 0.414 3.036 1.365", "H -1.979 2.703 1.769", "H 0.957 0.459 -3.263", "H 1.759 0.367 0.201", "H 2.285 -0.112 2.280", "H 0.819 -3.286 1.734", "H 1.647 -1.990 1.342", "H 0.295 0.077 1.309", "H 0.840 -2.931 -0.455", "H 1.183 -2.878 -1.978"], "saddle 3": ["N 0.446 1.186 -2.908", "Si -0.044 0.849 -1.030", "O -0.913 -0.496 -1.428", "O -0.971 2.228 -0.963", "N -0.626 0.629 0.991", "Si -2.101 -0.360 1.160", "Si -0.618 2.181 1.872", "O 1.509 0.744 -0.613", "O 1.818 -2.990 0.900", "O 1.932 -0.448 1.448", "O 0.336 -2.865 -1.364", "H 1.007 2.035 -3.034", "H -0.359 1.261 -3.538", "H -0.452 -1.379 -1.394", "H -0.976 2.832 -1.718", "H -1.780 -1.783 0.938", "H -3.151 0.141 0.254", "H -2.584 -0.199 2.558", "H -0.404 1.880 3.310", "H 0.483 3.038 1.395", "H -1.936 2.830 1.715", "H 1.018 0.411 -3.257", "H 1.787 0.207 0.377", "H 2.593 -0.033 2.019", "H 1.344 -3.422 1.626", "H 1.905 -2.019 1.176", "H 0.186 0.090 1.372", "H -0.304 -3.593 -1.348", "H 0.854 -2.956 -0.518"], "the products' complex": ["N 1.607 -2.010 0.861", "Si 0.694 -0.524 1.809", "O 0.912 -1.474 3.178", "O 1.945 0.422 1.218", "N -0.124 -0.369 -2.062", "Si -0.132 1.322 -2.389", "Si -0.013 -1.714 -3.133", "O -0.012 0.838 2.652", "O -2.679 0.959 0.612", "O -0.614 -0.869 0.830", "O -0.875 2.961 1.210", "H 1.729 -1.814 -0.136", "H 2.538 -2.195 1.243", "H 0.642 -1.045 4.003", "H 1.895 1.349 1.491", "H 0.431 1.540 -3.745", "H -1.495 1.924 -2.354", "H 0.686 2.054 -1.387", "H 0.906 -2.744 -2.579", "H -1.320 -2.386 -3.374", "H 0.507 -1.235 -4.437", "H 1.079 -2.885 0.928", "H -0.813 0.640 3.158", "H -2.988 0.960 -0.306", "H -2.129 1.774 0.702", "H -1.365 -0.230 0.840", "H -0.305 -0.611 -1.075", "H -0.461 2.238 1.751", "H -0.247 3.125 0.490"]}, "run_times": ["search by a learned potential (OrbMol-v2) plus a model of solvation (29 atoms): 800 s on 32 vCPUs (AMD EPYC).", "convergence of saddles, with the descents to their ends, by B3LYP-D4 in C-PCM water, in PySCF, 9 runs (29 atoms): 512 to 1,049 s each on 8 vCPUs (AMD EPYC, Intel Xeon).", "relaxation of the lowest candidates by B3LYP-D4 in C-PCM water, in PySCF, 6 runs (17 to 29 atoms): 37 to 514 s each on 8 vCPUs (AMD EPYC, Intel Xeon).", "vibrations by B3LYP-D4 in C-PCM water, in PySCF, 7 runs (29 atoms): 547 to 736 s each on 32 vCPUs (AMD EPYC, Intel Xeon).", "search by a learned potential (OrbMol-v2) plus a model of solvation, 2 runs (12 to 17 atoms): 276 to 287 s each on 16 vCPUs (AMD EPYC).", "vibrations by B3LYP-D4 in C-PCM water, in PySCF (17 atoms): 204 s on 16 vCPUs (AMD EPYC).", "relaxation of the lowest candidates by B3LYP-D4 in C-PCM water, in PySCF, 4 runs (3 to 12 atoms): 17 to 133 s each on 4 vCPUs (AMD EPYC).", "vibrations by B3LYP-D4 in C-PCM water, in PySCF, 4 runs (3 to 12 atoms): 7 to 235 s each on 4 vCPUs (AMD EPYC, Intel Xeon).", "search by a learned potential (OrbMol-v2) plus a model of solvation, 3 runs (3 to 10 atoms): 10 to 237 s each on 4 vCPUs (AMD EPYC).", "def2-TZVPD single points in PySCF, in four functionals in SMD water, and in ωB97M-V also in C-PCM and a vacuum, 12 runs (3 to 29 atoms): 18 to 1,703 s each on 4 vCPUs (AMD EPYC, Intel Xeon)."]}